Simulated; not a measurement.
{"formula": "La5O2NS4", "space_group": "C2/m", "property": "band gap", "method": {"name": "HSE06, without phonons or spin–orbit coupling, but for the values that name the coupling", "program": "dft", "known_error": "In our tests on 150 semiconductors to which it gave 1 to 4 eV, HSE06 missed the measured gap by 0.3 eV on average, and was up to about 1 eV too narrow in ionic ones."}, "notes": ["HSE06's band edges were sought on its k-mesh, at points where the ground state's bands lie at or near their edges, and where its own levels pointed to a narrower gap. So a place that symmetry doesn't fix is usually taken from those bands, and is only rough.", "Coordinates of k are in the reciprocal axes of the conventional cell."], "values": {"band_gap_eV": 2.27, "gap_type": "indirect", "valence_top_at": "near k = (0, 0.51, 0)", "conduction_bottom_at": "zone-boundary point k = (1, 0, 0)", "least_direct_gap_eV": 2.76, "least_direct_gap_at": "near k = (0, 0.49, 0.5)", "band_gap_with_spin_orbit_eV": 2.26}, "structure": {"cell": {"a": 15.784, "b": 4.097, "c": 16.79, "beta": 101.04}, "sites": [["La", "4i", 0.0165, 0, 0.1673], ["La", "4i", 0.0778, 0, 0.5933], ["La", "4i", 0.2667, 0, 0.2064], ["La", "4i", 0.3592, 0, 0.5859], ["La", "4i", 0.3756, 0, 0.9755], ["O", "4i", 0.1379, 0, 0.0964], ["O", "4i", 0.4966, 0, 0.0857], ["N", "4i", 0.0728, 0, 0.4504], ["S", "4i", 0.1785, 0, 0.9005], ["S", "4i", 0.2869, 0, 0.4058], ["S", "4i", 0.3424, 0, 0.7567], ["S", "4i", 0.453, 0, 0.2836]], "relaxed_in": "r²SCAN", "starting_structure": "a calculated one from the Materials Project"}, "ground_state": {"method": "r²SCAN", "program": "dft", "energy_above_hull_meV_per_atom": 3, "band_gap_eV": 1.71, "magnetic_order": "none"}, "notes_on_the_results": {"notes": ["The gap with spin–orbit coupling is HSE06's, less the 0.01 eV that the coupling takes from the gap in r²SCAN on this structure."]}, "run_times": {"this_property": ["HSE06 single point with band energies (24 atoms, 24 k-points, bands at 3 k-points): 2.4 min on 32 vCPUs (AMD EPYC).", "r²SCAN+SOC single point with band energies (24 atoms, 24 k-points, with a search for the band edges): 37 min on 16 vCPUs (AMD EPYC).", "Together these used 11 vCPU-hours.", "Of these, the runs added for a study of the band edges with spin–orbit coupling used 10 vCPU-hours."]}}